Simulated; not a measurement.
{"formula": "C2H10N2O6P2Zn2", "space_group": "P2_1/c", "property": "doping limits", "method": {"name": "r²SCAN+rVV10 supercells of the charged native defects, at one k-point, corrected for their size, and set against HSE06's band edges", "program": "VASP 6.6.1, with our DFT code for the band edges and the permittivity, and pydefect 0.10.1 for the correction", "known_error": "Where two crystals' limits differed by 0.75 eV or more, the one with the lower value had reached the higher measured carrier density in 26 of 26 p-type pairs, mostly against three oxides, and 36 of 47 n-type ones, and in wide gaps the limits can be too hopeful by 0.7 eV or more."}, "notes": ["A limit is the Fermi level at which the first of these native defects costs nothing, and says nothing of whether a dopant dissolves or is shallow.", "The remaining notes are on the crystal's structure and ground state.", "The gap in r²SCAN+rVV10 is typically 20 to 30% too narrow, by our tests."], "caution": "Some of these results are doubtful; see the notes after them.", "values": {"host_band_gap_eV": 7.09, "p_type_limit_above_valence_band_eV": null, "n_type_limit_below_conduction_band_eV": 2.95, "growth_for_these_limits": "the only one that competing phases leave", "are_only_lower_bounds": true}, "structure": {"cell": {"a": 5.862, "b": 10.889, "c": 8.49, "beta": 118.88}, "sites": [["N", "4e", 0.1849, 0.1095, 0.4292], ["H", "4e", 0.0888, 0.1873, 0.4328], ["H", "4e", 0.1505, -0.0002, 0.7054], ["H", "4e", 0.141, 0.5818, 0.9278], ["H", "4e", 0.3524, 0.1076, 0.5506], ["H", "4e", 0.3836, 0.6423, 0.463], ["Zn", "4e", 0.276, 0.1203, 0.2317], ["C", "4e", 0.0305, 0.0005, 0.4224], ["P", "4e", 0.3071, 0.6541, 0.5958], ["O", "4e", 0.0101, 0.6658, 0.4998], ["O", "4e", 0.4042, 0.5404, 0.7151], ["O", "4e", 0.433, 0.7304, 0.2047]], "relaxed_in": "r²SCAN+rVV10", "starting_structure": "a measured one from the Crystallography Open Database"}, "ground_state": {"method": "r²SCAN+rVV10", "program": "our DFT code", "energy_above_hull_meV_per_atom": 76, "magnetic_order": "none"}, "notes_on_the_results": {"notes": ["The limits are from vacancies of N, H, Zn, C, P and O; the vacancies of whole C₂N₂H₈ and PHO₃ groups; interstitial N, H, Zn, C, P and O; the antisites N on H, N on Zn, N on C, N on P, N on O, H on N, H on Zn, H on C, H on P, H on O, Zn on N, Zn on H, Zn on C, Zn on P, Zn on O, C on N, C on H, C on Zn, C on P, C on O, P on N, P on H, P on Zn, P on C, P on O, O on N, O on H, O on Zn, O on C and O on P. Of the sites of H, only three were calculated. Net charges are in brackets, with any spin. The elements' usual charges are no guide here, so each is taken with its electrons paired at growing charges of both signs, up to one that is too great for it, and beyond 4 only as far as its ions' full charges lead. Unpaired electrons are tried where one of those states has a level for them. A listed state needn't be the defect's stable one anywhere in the gap, and at a high charge may include carriers that the host traps beside it. A defect that rebuilds its bonds in a way that wasn't calculated may cost less, which would make a limit too hopeful. No group was calculated as an interstitial. The supercell has 96 atoms, and its images lie 8.5 Å apart. There, at one mean-value k-point, away from Γ, VASP relaxed 703 defect structures with PBEsol, and then, with r²SCAN+rVV10, each defect's best at each charge that it held. A relaxation stops, often at its first step in the second functional, once it is predicted to gain under 4 meV more in the first or 8 meV in the second, and that gain is counted. One that runs out of steps may have up to 50 meV left. The size correction (after Kumagai and Oba) uses a static permittivity of 4.1 to 5.3 by axis.", "Aligned by the mean electrostatic potential, HSE06's valence-band top lies 0.79 eV below r²SCAN+rVV10's, and its conduction-band bottom 0.53 eV above r²SCAN+rVV10's, whose gap is 5.77 eV with the supercell's settings. The chemical potentials are bounded by the crystal's competing phases, calculated in our DFT code with r²SCAN+rVV10 at 0 K, and by H₂, N₂ and O₂ at 1000 K and 1 bar, with free energies from CODATA and the NIST-JANAF tables. Any lower form of its own formula is ignored. These energies put the crystal 76 meV per atom above its competing phases of other formulas, so it is taken as level with them, which narrows the chemical potentials' range or fixes them. No growth is in equilibrium with so unstable a crystal. Its own atoms' chemical potentials are on average 0.08 eV higher than those that are used, and one element's may be many times that, which could shift a limit either way.", "p-type limit: not settled, since the atoms didn't settle around the PHO₃ vacancy (2+), which might pin first. The structures that did settle put it at 1.79 eV or more, counted from the valence-band top into the gap. With the Fermi level at that value, interstitial H (+) costs nothing. This is with chemical potentials, counted from the elements at 0 K, of −0.87 eV for N, −0.32 eV for H, −0.45 eV for Zn, 0.00 eV for C, −0.24 eV for P and −3.30 eV for O, in equilibrium with elemental C, solid CH₄ from the Materials Project, solid ZnP₂ from the Materials Project, solid Zn₄P₆ON₁₂ from the Materials Project, solid NH₄ZnPO₄ and solid NH₄Zn₄(NH₃)(PO₄)₃ from the Materials Project. By these energies the crystal can't form from H₂, N₂ and O₂ at 1000 K and 1 bar (−0.71 eV for H, −1.03 eV for N and −1.10 eV for O).", "In that growth, with the Fermi level at the valence-band top, the formation energies, in the order in which the donors would pin it, are −1.79 eV for interstitial H (+), −1.76 eV for Zn on H (+), −1.75 eV for P on C (+), −1.48 eV for the N vacancy (+), −2.83 eV for interstitial Zn (2+), −1.34 eV for H on O (+), −2.57 eV for H on N (2+), −2.22 eV for P on N (2+), −1.10 eV for O on N (+), −1.09 eV for Zn on N (+), −2.17 eV for the O vacancy (2+), −1.08 eV for the H vacancy (+), −2.11 eV for Zn on O (2+), −2.09 eV for the C vacancy (2+), −3.02 eV for P on Zn (3+), −1.01 eV for N on C (+), −2.77 eV for Zn on N (3+), −1.83 eV for P on H (2+), −1.78 eV for Zn on H (2+, spin 1/2), −2.56 eV for Zn on H (3+), −1.42 eV for Zn on C (2+), −1.28 eV for interstitial C (2+), −1.25 eV for Zn on N (2+, spin 1/2), −0.59 eV for H on C (+), −1.09 eV for P on Zn (2+, spin 1/2), −0.53 eV for P on O (+), −1.47 eV for P on O (3+), −0.42 eV for the C vacancy (+, spin 1/2), −0.35 eV for P on Zn (+), −0.79 eV for interstitial P (3+), −0.41 eV for interstitial P (2+, spin 1/2), −0.16 eV for N on O (+), −0.04 eV for interstitial Zn (+, spin 1/2), 0.00 eV for P on O (2+, spin 1/2), 0.08 eV for P on H (4+), 0.14 eV for C on H (3+), 0.05 eV for P on H (+, spin 1/2), 0.14 eV for the O vacancy (+, spin 1/2), 0.49 eV for C on O (3+, spin 1/2), 0.17 eV for P on N (+, spin 1/2), 0.47 eV for C on O (2+), 0.48 eV for C on H (2+, spin 1/2), 0.56 eV for O on H (2+, spin 1/2), 0.86 eV for N on H (2+), 1.31 eV for N on H (3+, spin 1/2), 0.44 eV for interstitial P (+), 0.90 eV for C on Zn (2+), 1.66 eV for O on H (3+, spin 1), 0.61 eV for interstitial C (+, spin 1/2), 1.32 eV for interstitial N (2+, spin 1/2), 0.68 eV for C on P (+), 0.91 eV for O on H (+), 0.95 eV for interstitial N (+), 0.95 eV for C on N (+), 5.29 eV for C on O (5+, spin 3/2), 1.13 eV for H on N (+, spin 1/2), 7.52 eV for C on O (6+, spin 1), 1.41 eV for C on H (+), 1.79 eV for Zn on C (+, spin 1/2), 2.02 eV for N on H (+, spin 1/2), 2.71 eV for C on O (+, spin 1/2), 6.02 eV for interstitial O (2+), 3.45 eV for C on Zn (+, spin 1/2), 4.19 eV for interstitial O (+, spin 1/2), 4.68 eV for H on Zn (+), 9.69 eV for O on Zn (2+), 6.17 eV for N on Zn (+), 8.61 eV for N on P (+, spin 1/2), 8.81 eV for O on Zn (+, spin 1/2) and 10.60 eV for O on P (+). Where a defect costs more at a greater charge, by these energies it never takes that charge with the Fermi level in the gap. For the Zn vacancy (2+), the P vacancy (+), the P vacancy (3+), a lower form of the O vacancy (2+), interstitial N (3+), interstitial C (4+), a lower form of interstitial P (3+), interstitial P (5+), N on Zn (3+), H on P (2+), Zn on P (+), Zn on P (3+), Zn on O (4+), Zn on O (3+), Zn on O (+), C on N (3+), a lower form of C on H (+), a lower form of C on H (3+), a lower form of C on O (2+), C on O (4+), a lower form of C on O (6+, spin 1), P on H (3+), P on O (5+), P on O (7+), O on Zn (4+) and O on C (2+) there is only a rough estimate from PBEsol, by which each would pin the Fermi level later. Interstitial H (+) has 1 N at 1.02 Å, and one Zn atom has moved 1.2 Å away from it.", "n-type limit: 2.95 eV, counted from the conduction-band bottom into the gap. With the Fermi level there, O on H (−) costs nothing. This is in the same growth.", "In that growth, with the Fermi level at the conduction-band bottom, the formation energies, in the order in which the acceptors would pin it, are −2.95 eV for O on H (−), −2.02 eV for H on Zn (−), −2.02 eV for C on N (−), −1.84 eV for the H vacancy (−), −1.78 eV for N on O (−), −3.26 eV for N on H (2−), −1.60 eV for interstitial P (−), −3.05 eV for P on H (2−), −1.50 eV for interstitial H (−), −2.66 eV for the C vacancy (2−), −2.60 eV for interstitial C (2−), −2.54 eV for P on N (2−), −1.24 eV for the N vacancy (−), −2.46 eV for the C₂N₂H₈ vacancy (2−), −1.22 eV for H on C (−), −1.16 eV for P on O (−), −2.21 eV for H on N (2−), −3.20 eV for the C₂N₂H₈ vacancy (3−, spin 1/2), −1.02 eV for the C₂N₂H₈ vacancy (−, spin 1/2), −0.98 eV for P on C (−), −1.86 eV for interstitial O (2−), −2.66 eV for the N vacancy (3−), −1.67 eV for C on O (2−), −3.32 eV for the C₂N₂H₈ vacancy (4−), −0.74 eV for P on H (−, spin 1/2), −0.67 eV for interstitial O (−, spin 1/2), −0.64 eV for N on H (−, spin 1/2), −1.21 eV for H on P (2−), −1.18 eV for Zn on C (2−), −1.61 eV for Zn on P (3−), −1.37 eV for interstitial N (3−), −0.74 eV for the N vacancy (2−, spin 1/2), −0.69 eV for Zn on H (2−, spin 1/2), −0.20 eV for Zn on H (−), −0.16 eV for H on O (−), −0.32 eV for the O vacancy (2−), −0.16 eV for O on N (−), −0.40 eV for interstitial Zn (3−, spin 1/2), −0.09 eV for interstitial Zn (2−), 0.48 eV for Zn on O (3−, spin 1/2), 0.35 eV for Zn on P (2−, spin 1/2), 0.19 eV for P on N (−, spin 1/2), 0.24 eV for Zn on N (−), 0.47 eV for Zn on O (2−), 0.34 eV for N on C (−), 0.37 eV for H on N (−, spin 1/2), 0.50 eV for the C vacancy (−, spin 1/2), 0.53 eV for the O vacancy (−, spin 1/2), 0.55 eV for interstitial N (−), 0.62 eV for interstitial C (−, spin 1/2), 0.75 eV for C on O (−, spin 1/2), 1.67 eV for O on Zn (2−), 0.84 eV for C on P (−), 0.85 eV for Zn on C (−, spin 1/2), 1.13 eV for P on Zn (−), 1.15 eV for interstitial Zn (−, spin 1/2), 1.36 eV for Zn on P (−), 3.03 eV for N on P (2−), 1.57 eV for C on H (−), 2.09 eV for Zn on O (−, spin 1/2), 5.21 eV for O on Zn (−, spin 1/2), 5.31 eV for N on P (−, spin 1/2) and 7.06 eV for O on P (−). Where a defect costs more at a greater charge, by these energies it never takes that charge with the Fermi level in the gap. For the Zn vacancy (2−), the C vacancy (4−), the P vacancy (−), the P vacancy (3−), the P vacancy (5−), a lower form of the O vacancy (2−), the C₂N₂H₈ vacancy (6−), the PHO₃ vacancy (2−), the PHO₃ vacancy (4−), a lower form of interstitial N (−), interstitial N (2−), a lower form of interstitial Zn (2−), interstitial Zn (4−), interstitial C (4−), interstitial P (3−), a lower form of interstitial O (2−), interstitial O (4−), N on H (4−), N on Zn (−), N on Zn (3−), N on Zn (5−), N on C (3−), N on P (4−), N on P (6−), N on P (8−), H on C (3−), a lower form of H on P (2−), H on P (4−), H on P (−), H on O (3−), Zn on N (3−), Zn on N (2−), Zn on H (3−), Zn on H (4−), a lower form of Zn on C (2−), Zn on C (4−), a lower form of Zn on O (2−), Zn on O (4−), a lower form of C on H (−), C on H (3−), C on Zn (2−), C on Zn (4−), a lower form of P on H (2−), a lower form of P on Zn (−), P on Zn (3−), P on Zn (2−), P on C (3−), O on N (3−), a lower form of O on Zn (2−), O on Zn (4−), O on C (2−), O on C (4−), O on C (6−), a lower form of O on P (−), O on P (3−), O on P (5−), O on P (7−) and O on P (2−) there is only a rough estimate from PBEsol, by which each would pin the Fermi level later. O on H (−) has 1 P at 1.49 Å, where H had 1 P at 1.41 Å.", "HSE06 often falls short in a gap this wide. DD-RSH-CAM, a hybrid whose exact exchange follows the crystal's screening in r²SCAN, puts the band edges 9.8 eV apart, by our DFT code and without spin–orbit coupling. In oxides that is often 0.5 eV or more too wide. With its edges in place of HSE06's, the same defects would give an n-type limit of 3.90 eV. That can't be trusted across so large a difference, but the limits from HSE06 are probably too hopeful.", "The N vacancy (3+), the N vacancy (2+), the H vacancy (3+), the H vacancy (2+), the Zn vacancy (4+), the C vacancy (4+), the C vacancy (3+), the O vacancy (4+), the O vacancy (3+), the C₂N₂H₈ vacancy (2+), the C₂N₂H₈ vacancy (+), the PHO₃ vacancy (4+), the PHO₃ vacancy (3+), interstitial H (3+), interstitial H (2+), interstitial Zn (4+), interstitial Zn (3+), interstitial O (4+), interstitial O (3+), N on H (4+), N on Zn (2+), N on C (3+), N on C (2+), N on P (2+), N on O (3+), N on O (2+), H on N (4+), H on N (3+), H on Zn (3+), H on Zn (2+), H on C (3+), H on C (2+), H on P (4+), H on P (3+), H on O (3+), H on O (2+), Zn on N (5+), Zn on N (4+), Zn on C (4+), Zn on C (3+), C on N (5+), C on N (4+), C on Zn (4+), C on Zn (3+), C on P (3+), C on P (2+), P on N (4+), P on N (3+), P on C (3+), P on C (2+), O on N (3+), O on N (2+), O on C (4+), O on C (3+), O on P (3+) and O on P (2+) are left out, since each doesn't hold that charge here, and takes electrons from the valence band or from distant atoms. The H vacancy (3−), the Zn vacancy (4−), the O vacancy (4−), the C₂N₂H₈ vacancy (8−), interstitial H (3−), N on C (5−), N on O (3−), H on N (4−), H on Zn (3−), C on N (3−), C on P (3−), C on O (4−), P on N (4−), P on H (4−), P on O (3−), O on H (3−) and O on Zn (3−) are left out, since each doesn't hold that charge here, and gives electrons to the conduction band or to distant atoms. Whether a defect holds a charge was tested only in PBEsol or r²SCAN, so a state that is left out might be held with the Fermi level between r²SCAN's band edge and HSE06's. A hole or an electron in a wide orbital that is made of a band's own states is taken to move with that band's edge from r²SCAN to HSE06. The formation energies above include that change, which is 1.59 eV for interstitial O (2+), 0.79 eV for N on P (+, spin 1/2), 1.59 eV for H on Zn (+), 1.59 eV for O on H (3+, spin 1), 0.79 eV for O on H (2+, spin 1/2), 1.59 eV for O on Zn (2+) and 0.79 eV for O on Zn (+, spin 1/2)."]}, "run_times": {"this_property": ["Our DFT code, r²SCAN single point, 2 runs (48 atoms): 8 s (24 k-points) and 17 s (80 k-points) on 16 vCPUs (AMD EPYC).", "Our DFT code, r²SCAN single point with band energies, 2 runs (48 atoms, 24 k-points): 10 s (bands at 17 k-points) and 23 s (bands at 79 k-points) on 16 vCPUs (AMD EPYC).", "Our DFT code, HSE06 single point with band energies (48 atoms, 12 k-points, bands at 2 k-points): 3.9 min on 16 vCPUs (Intel Xeon).", "Our DFT code, r²SCAN single point with band energies (48 atoms, 40 k-points, bands at 4 k-points): 18 s on 16 vCPUs (Intel Xeon).", "Our DFT code, r²SCAN DFPT Γ-point phonons, permittivity and Born charges with their ground state (48 atoms, 24 k-points, further k-points of its own for the field's response): 2.9 min on 16 vCPUs (Intel Xeon).", "pydefect, finite-size charge corrections, 846 runs: 2 to 6 s each on 4 vCPUs, summing to 39 min.", "Our DFT code, r²SCAN DFPT permittivity and Born charges with their ground state (48 atoms, 24 k-points, further k-points of its own for the field's response): 44 s on 16 vCPUs (Intel Xeon).", "Our DFT code, RPA@r²SCAN dielectric matrix at one q-point with its ground state (48 atoms, 2 k-points, 1,980 empty bands, 150 eV screening cutoff): 1.8 min on 16 vCPUs (Intel Xeon).", "Our DFT code, DD-RSH-CAM single point (48 atoms, 12 k-points): 3.4 min on 16 vCPUs (Intel Xeon).", "Our DFT code, DD-RSH-CAM's screened stand-in single point with band energies (48 atoms, 12 k-points, bands at 2 k-points): 3.0 min on 16 vCPUs (Intel Xeon).", "Its runs, timed or not, include those on the perfect crystal, and any on an element, but not those behind its hull of competing phases."]}}